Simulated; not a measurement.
{"material": "amorphous La₂O₃", "defect": "interstitial B", "method": "These results are calculated by density functional theory, in the hybrid HSE06 unless a key names another functional. The film is modelled by 6 periodic cells, with no surface, which were chosen from 9 for a low energy and a wide gap. First the learned potential PET-MAD-S 1.6 quenched them from the melt at about 400 K/ps, with springs to keep hot anions from pairing. r²SCAN then aged each by keeping whichever of over 100 local disturbances lowered it, and r²SCAN+rVV10 relaxed it to zero stress. Plain r²SCAN then relaxed its atoms once more. Each site is a random hollow of a cell. The film only relaxes about the defect, and isn't melted or annealed with it, so an impurity that was there during growth may be bonded otherwise. The search can move the defect by a bond or more, and to another place at each charge. Our plane-wave PAW DFT code relaxed each charge at fixed volume and spin, first in r²SCAN (500 eV) from distorted starts and from the neighbouring charges' structures, and then in HSE06 (450 eV) from the best of those, at Γ. Spin–orbit coupling and zero-point motion are left out. Charged cells have Kumagai and Oba's correction, and vertical levels that of Gake et al., both in our own code, with the film's dielectric constants from perturbation theory in r²SCAN, at Γ in one to three of its cells.", "known_error": "In our tests, mostly on vacancies, H and main-group guests in oxides and nitrides, a site's thermodynamic level in HSE06 moved by 0.05 eV in VASP at the same structures (root mean square), by 0.2 in a cell four times as large, and by 0.2 with 60% more starts, which moved a mean of six sites by 0.1. Most hardly moved, and a few by 1 eV or more. Those starts moved HSE06's vertical levels by 0.4 eV, and formation energies in both HSE06 and r²SCAN by 0.2, apart from two sites in Si₃N₄. Where we compared them, HSE06's gaps of such cells lay from about 1.5 eV under measured ones (SiO₂ and AlN) to about 1 over (Nb₂O₅), so whether a level near an edge is in a real film's gap isn't settled.", "check_against_measurements": "In HSE06, eleven vertical levels in amorphous oxides were 0.9 eV from measured absorption, photoemission and detrapping energies (root mean square), which misses our bar of 0.6, though an absorption also has the attraction that these leave out. The error in a change was 1.2 eV, against 2.1 for predicting none. HSE06's thermodynamic levels in two silicate glasses failed against redox potentials in melts: under 80% of pairs were in order, and changes were worse than predicting none. A melt compensates each charge and these cells don't, and the errors follow the defect's charge, by about 1 eV for each unit.", "definitions": "A level is the Fermi level at which two relaxed charges are equal in energy, whatever barrier lies between them. A vertical level keeps the atoms of its first charge, and has no attraction between electron and hole. Each method's edges are its own highest filled and lowest empty levels of the same cell with nothing added. They can be tail states, and they and the film's own traps can lie on the miscoordinated atoms that a fast quench leaves. U is the level at which a charge gains an electron less that at which it loses one. It is given only at sites where every carrier is on or beside the defect, and the spin on the B changes in both steps with no bond between anions made or broken, so its mean needn't be the difference of the mean levels. A carrier counts as spread if under about half of it lies in a sphere of 15 atoms' volume. So small a cell can't hold a shallow, hydrogen-like state. A state with no unpaired electron is spin-restricted. Each method has its own state of each charge, which is the lowest that it found, except that one with a spread carrier has to be 0.7 eV lower to count, and one with a carrier trapped elsewhere 0.5 eV. Charges that weren't tried can be lower, as the film itself can trap further carriers. A bond is any contact within 0.45 Å of the covalent radii's sum that no third atom bridges at over 80°. Formation energies have the Fermi level at the method's own valence edge, and exchange atoms with α-rhombohedral B. They leave out what the glass itself gained, where undoing the defect shows a gain. If the B held all the change, its formal valence would be the charge. An atom's spin or share is that in its Voronoi cell.", "charges_tried": ["+3", "+2", "+1"], "site": "2 of 6", "caution": "Some of these results are doubtful; see the notes after them.", "place_angstrom": [10.2, 2.46, 5.8], "the_host_cells_atoms_by_number_of_bonds_in_r2scan": {"La": {"5": 3, "6": 22, "7": 17}, "O": {"3": 2, "4": 45, "5": 16}}, "structure_before_relaxing_made_from_the_r2scan_host": {"lattice_angstrom": [[12.335, 0.01, 0.877], [-0.002, 11.913, -0.196], [0.878, -0.191, 12.396]], "positions_angstrom": {"La1": [11.72, 5.11, 2.46], "La2": [-0.55, 11.29, 6.89], "La3": [0.9, 1.71, 1.1], "La4": [11.91, 8.24, 10.0], "La5": [2.47, 1.95, 6.88], "La6": [9.35, 4.81, 5.57], "La7": [5.28, 7.83, 4.28], "La8": [2.35, 6.82, 10.93], "La9": [1.89, 8.21, 2.51], "La10": [5.73, 7.85, 12.79], "La11": [8.53, 6.84, 8.87], "La12": [2.26, 8.27, 6.53], "La13": [7.99, 1.18, 5.45], "La14": [11.58, 1.24, 11.37], "La15": [8.39, 9.95, 6.96], "La16": [6.01, 4.24, 5.28], "La17": [12.45, 4.73, 8.74], "La18": [10.78, 10.87, 4.15], "La19": [6.68, 4.96, 1.93], "La20": [8.9, 7.6, 3.57], "La21": [12.09, 2.6, 5.4], "La22": [7.6, 1.67, 12.26], "La23": [9.28, 2.29, 2.24], "La24": [8.81, 10.61, 10.52], "La25": [4.78, 1.64, 3.23], "La26": [5.71, 0.94, 9.25], "La27": [4.99, 11.0, 5.89], "La28": [4.18, 5.23, 8.03], "La29": [11.47, 10.15, 0.89], "La30": [1.86, 11.37, 3.78], "La31": [7.36, 10.86, 2.18], "La32": [6.46, 4.61, 10.71], "La33": [4.02, 11.33, 0.02], "La34": [5.31, 8.68, 8.92], "La35": [8.42, 8.11, 0.33], "La36": [2.36, 10.85, 9.66], "La37": [3.16, 4.82, 1.18], "La38": [2.68, 2.66, 10.33], "La39": [10.42, 4.86, 11.69], "La40": [9.26, 2.66, 8.71], "La41": [11.43, 7.8, 6.16], "La42": [2.6, 4.99, 4.57], "O43": [13.7, 0.99, 9.83], "O44": [10.68, 9.62, 11.58], "O45": [9.04, 0.3, 3.48], "O46": [5.75, 0.48, 1.49], "O47": [4.12, 3.51, 6.28], "O48": [9.9, 0.02, 6.37], "O49": [3.83, 12.54, 10.68], "O50": [4.22, 10.81, 8.15], "O51": [10.41, 9.34, 8.23], "O52": [6.82, 8.51, 2.63], "O53": [7.16, 2.91, 3.63], "O54": [9.44, 6.22, 1.58], "O55": [1.07, 9.84, 7.94], "O56": [4.53, 5.93, 11.65], "O57": [6.68, -0.18, 10.95], "O58": [13.6, 3.72, 6.82], "O59": [6.92, 11.98, 7.09], "O60": [12.28, 0.83, 3.84], "O61": [8.77, 4.7, 9.81], "O62": [4.46, 9.42, 14.0], "O63": [2.85, 0.79, 2.04], "O64": [1.49, 7.08, 4.57], "O65": [8.97, 3.46, 13.06], "O66": [13.6, 8.9, 11.7], "O67": [9.36, 6.72, 6.78], "O68": [0.82, 0.82, 5.74], "O69": [2.44, 3.52, 12.39], "O70": [7.61, 9.08, 9.07], "O71": [3.99, 6.8, 2.36], "O72": [4.2, 6.32, 5.82], "O73": [7.81, 3.28, 6.62], "O74": [9.55, 9.46, 2.18], "O75": [2.21, 4.11, 8.59], "O76": [9.97, 7.04, 10.69], "O77": [10.15, 0.45, 9.63], "O78": [0.04, 12.14, -0.8], "O79": [4.74, 3.26, 9.47], "O80": [6.17, 6.3, 8.95], "O81": [8.75, 0.69, 0.34], "O82": [6.63, 6.41, 0.06], "O83": [4.5, 4.07, 3.35], "O84": [7.11, 6.02, 4.21], "O85": [11.06, 3.02, 0.91], "O86": [7.36, 2.37, 10.06], "O87": [0.24, 6.95, 7.19], "O88": [5.2, 3.7, 0.49], "O89": [6.73, 9.67, 0.01], "O90": [1.15, 6.62, 0.94], "O91": [3.41, 9.48, 4.81], "O92": [10.41, 3.51, 3.92], "O93": [3.61, 9.33, -1.38], "O94": [6.29, -0.03, 4.3], "O95": [11.18, 3.22, 10.17], "O96": [3.25, 7.37, 8.6], "O97": [12.62, 5.98, 11.01], "O98": [12.51, -1.95, 6.03], "O99": [9.59, 9.13, 5.15], "O100": [1.11, 3.88, 2.87], "O101": [6.24, 9.04, 6.2], "O102": [10.73, 3.74, 7.1], "O103": [12.7, 9.93, 2.89], "O104": [10.87, 6.38, 4.28], "O105": [3.54, 0.73, 5.07], "B106": [10.2, 2.46, 5.8]}}, "gap_in_hse06_ev": 4.82, "gap_in_r2scan_ev": 3.8, "levels": [{"charges": "+3/+2", "above_valence_edge_in_hse06_ev": 4.01, "below_conduction_edge_in_hse06_ev": 0.81, "above_valence_edge_in_r2scan_ev": 3.24, "notes_on_hse06": ["Here a carrier lies mainly on the film's atoms beyond the defect's first neighbours at charge +2, in a trap that the film has anyway or that the defect made."]}, {"charges": "+2/+1", "above_valence_edge_in_hse06_ev": 4.55, "below_conduction_edge_in_hse06_ev": 0.27, "above_valence_edge_in_r2scan_ev": 3.46, "notes_on_hse06": ["Here a carrier lies mainly on the film's atoms beyond the defect's first neighbours at charge +2, in a trap that the film has anyway or that the defect made."]}], "vertical_levels": [{"from_charge": "+1", "to_charge": "+2", "above_valence_edge_in_hse06_ev": 1.91, "below_conduction_edge_in_hse06_ev": 2.92}], "states_in_hse06": [{"charge": "+3", "unpaired_electrons": 0, "lowest_of_the_charges_tried_at_fermi_levels": "below 4.01 eV", "correction_included_in_hse06_ev": 0.51, "bonds_of_the_added_B": "O at 1.36, O at 1.39, O at 1.39 Å", "unpaired_electrons_tried_in_either_method": [0], "starts": {"HSE06": 1, "r²SCAN": 15}, "largest_force_ev_per_angstrom": 0.02, "relaxed_positions_of_atoms_that_moved_over_0.15_angstrom": {"La1": [11.47, 5.69, 2.05], "La2": [-0.51, 11.06, 6.78], "La3": [1.33, 1.24, 0.35], "La4": [12.03, 8.13, 10.03], "La5": [2.33, 2.11, 6.86], "La6": [9.64, 4.64, 5.08], "La7": [5.33, 8.11, 4.55], "La8": [2.65, 7.44, 11.21], "La9": [1.78, 8.04, 2.63], "La10": [5.97, 7.84, 13.39], "La11": [8.76, 6.8, 8.69], "La12": [2.47, 8.33, 6.73], "La13": [7.89, 1.47, 5.19], "La14": [11.44, 1.28, 10.83], "La15": [8.39, 10.26, 7.01], "La16": [6.16, 4.75, 5.94], "La17": [12.16, 4.63, 8.02], "La18": [11.0, 10.98, 4.04], "La19": [6.97, 4.82, 2.26], "La20": [8.89, 7.9, 3.7], "La21": [12.88, 2.67, 4.33], "La23": [9.81, 2.19, 2.01], "La25": [4.54, 1.86, 3.16], "La26": [5.58, 0.84, 9.39], "La27": [4.89, 11.33, 6.08], "La28": [3.83, 5.29, 8.38], "La29": [11.33, 10.44, 0.72], "La30": [2.26, 11.01, 3.53], "La32": [6.5, 4.82, 10.82], "La33": [4.26, 11.1, 0.08], "La34": [5.44, 8.5, 9.1], "La36": [2.29, 11.15, 9.23], "La37": [3.14, 4.75, 1.05], "La38": [1.48, 4.04, 10.72], "La39": [10.24, 4.72, 11.53], "La40": [8.85, 2.65, 8.59], "La41": [11.58, 7.79, 6.23], "La42": [3.02, 5.12, 4.67], "O43": [13.07, 0.7, 9.12], "O44": [10.68, 9.48, 11.52], "O47": [4.04, 3.8, 6.57], "O48": [9.91, 0.48, 6.37], "O49": [3.83, 12.08, 10.93], "O50": [4.11, 9.94, 7.97], "O51": [10.54, 9.02, 8.12], "O53": [8.35, 3.23, 3.59], "O54": [9.24, 6.33, 1.66], "O55": [1.0, 9.72, 7.87], "O56": [3.87, 5.06, 10.87], "O58": [13.5, 3.84, 6.3], "O59": [6.91, 12.22, 7.22], "O60": [11.89, 0.93, 2.8], "O61": [8.56, 4.71, 9.78], "O62": [4.41, 9.36, 14.37], "O63": [2.87, 0.53, 1.93], "O64": [1.61, 7.08, 4.68], "O66": [13.6, 9.17, 11.65], "O67": [10.22, 5.87, 7.08], "O68": [-0.17, 0.92, 5.03], "O69": [2.2, 3.31, 12.81], "O70": [7.72, 9.04, 8.95], "O71": [3.91, 6.59, 2.6], "O72": [4.37, 6.62, 6.14], "O73": [7.92, 3.46, 6.63], "O74": [9.47, 9.55, 2.08], "O75": [1.82, 3.94, 8.44], "O76": [10.01, 6.92, 10.58], "O77": [9.83, 0.3, 9.39], "O78": [-0.11, 12.24, -1.42], "O79": [3.74, 0.77, 8.02], "O80": [6.17, 6.17, 8.84], "O81": [8.81, 0.69, 0.16], "O83": [5.43, 3.98, 3.96], "O84": [7.56, 6.07, 4.56], "O85": [10.95, 3.31, 0.08], "O86": [6.89, 2.59, 10.1], "O87": [0.47, 6.82, 7.31], "O88": [5.23, 3.65, 0.82], "O89": [6.73, 9.71, 0.19], "O90": [1.36, 6.55, 0.97], "O91": [3.6, 9.62, 4.96], "O92": [11.17, 3.84, 3.39], "O93": [3.88, 8.76, -1.02], "O94": [6.13, 0.36, 4.34], "O95": [10.93, 3.33, 9.66], "O96": [3.16, 7.37, 8.91], "O97": [12.72, 6.0, 11.84], "O98": [12.7, -1.96, 5.9], "O99": [9.75, 9.35, 5.29], "O100": [2.65, 3.53, 2.97], "O101": [6.57, 9.45, 5.89], "O102": [10.68, 2.76, 6.37], "O103": [12.64, 9.86, 2.72], "O104": [10.87, 6.65, 4.15], "O105": [3.19, 0.82, 4.93], "B106": [10.92, 1.42, 6.23]}}, {"charge": "+2", "unpaired_electrons": 1, "carriers": "some trapped elsewhere in the film", "lowest_of_the_charges_tried_at_fermi_levels": "above 4.01 eV and below 4.55 eV", "correction_included_in_hse06_ev": 0.36, "bonds_of_the_added_B": "O at 1.36, O at 1.39, O at 1.39 Å", "atoms_with_most_spin": [{"atom": "La28", "spin": 0.19, "from_the_added_atom_angstrom": 7.2, "bonds": "O at 2.27, O at 2.35, O at 2.40, O at 2.59, O at 2.60, O at 2.73 Å"}, {"atom": "La26", "spin": 0.19, "from_the_added_atom_angstrom": 6.3, "bonds": "O at 2.31, O at 2.32, O at 2.34, O at 2.49, O at 2.54 Å"}, {"atom": "La32", "spin": 0.11, "from_the_added_atom_angstrom": 7.1, "bonds": "O at 2.30, O at 2.39, O at 2.40, O at 2.40, O at 2.79, O at 2.92 Å"}], "other_minima": [{"uncorrected_energy_over_this_in_hse06_ev": 0.69, "unpaired_electrons": 1, "carriers": "on or beside the defect"}, {"uncorrected_energy_over_this_in_hse06_ev": 1.45, "unpaired_electrons": 1, "carriers": "on or beside the defect"}], "unpaired_electrons_tried_in_either_method": [1], "starts": {"HSE06": 4, "r²SCAN": 22}, "largest_force_ev_per_angstrom": 0.021, "relaxed_positions_of_atoms_that_moved_over_0.15_angstrom": {"La1": [11.48, 5.7, 2.06], "La2": [-0.5, 11.06, 6.77], "La3": [1.36, 1.24, 0.33], "La4": [12.02, 8.13, 10.03], "La5": [2.37, 2.11, 6.89], "La6": [9.65, 4.64, 5.08], "La7": [5.31, 8.1, 4.52], "La8": [2.64, 7.44, 11.24], "La9": [1.78, 8.07, 2.67], "La10": [5.96, 7.81, 13.37], "La11": [8.77, 6.81, 8.69], "La12": [2.5, 8.29, 6.76], "La13": [7.89, 1.48, 5.17], "La14": [11.47, 1.27, 10.82], "La15": [8.38, 10.28, 7.01], "La16": [6.16, 4.76, 5.99], "La17": [12.17, 4.62, 8.01], "La18": [11.01, 10.97, 4.03], "La19": [6.98, 4.81, 2.28], "La20": [8.88, 7.89, 3.73], "La21": [12.91, 2.67, 4.31], "La23": [9.84, 2.18, 2.01], "La25": [4.56, 1.88, 3.15], "La26": [5.55, 0.98, 9.43], "La27": [4.91, 11.32, 6.09], "La28": [3.83, 5.23, 8.41], "La29": [11.31, 10.45, 0.7], "La30": [2.28, 11.02, 3.54], "La31": [7.33, 10.94, 2.31], "La32": [6.52, 4.75, 10.75], "La33": [4.28, 11.09, 0.07], "La34": [5.43, 8.48, 9.12], "La36": [2.31, 11.12, 9.21], "La38": [1.52, 4.03, 10.74], "La39": [10.26, 4.7, 11.52], "La40": [8.9, 2.63, 8.57], "La41": [11.59, 7.78, 6.24], "La42": [3.02, 5.12, 4.68], "O43": [13.09, 0.68, 9.09], "O44": [10.65, 9.48, 11.53], "O47": [3.99, 3.83, 6.53], "O48": [9.9, 0.49, 6.36], "O49": [3.83, 12.05, 10.92], "O50": [4.09, 9.85, 7.92], "O51": [10.54, 8.99, 8.12], "O53": [8.37, 3.22, 3.58], "O54": [9.23, 6.33, 1.69], "O55": [1.0, 9.71, 7.85], "O56": [3.78, 5.22, 11.01], "O58": [13.5, 3.81, 6.3], "O59": [6.9, 12.24, 7.25], "O60": [11.9, 0.93, 2.76], "O61": [8.58, 4.73, 9.73], "O62": [4.43, 9.35, 14.39], "O63": [2.87, 0.54, 1.92], "O64": [1.61, 7.07, 4.71], "O66": [13.57, 9.17, 11.63], "O67": [10.23, 5.87, 7.07], "O68": [-0.18, 0.89, 4.99], "O69": [2.19, 3.32, 12.86], "O70": [7.72, 9.06, 8.94], "O71": [3.94, 6.58, 2.62], "O72": [4.41, 6.62, 6.14], "O73": [7.94, 3.46, 6.61], "O75": [1.8, 3.96, 8.44], "O76": [10.02, 6.91, 10.6], "O77": [9.91, 0.23, 9.35], "O78": [-0.09, 12.23, -1.44], "O79": [3.76, 0.69, 7.99], "O81": [8.87, 0.69, 0.11], "O82": [6.5, 6.34, 0.11], "O83": [5.48, 3.95, 4.0], "O84": [7.58, 6.06, 4.6], "O85": [10.98, 3.29, 0.06], "O86": [7.14, 2.52, 10.18], "O87": [0.46, 6.81, 7.33], "O88": [5.23, 3.58, 0.91], "O89": [6.71, 9.71, 0.19], "O90": [1.35, 6.57, 1.04], "O91": [3.59, 9.61, 4.95], "O92": [11.18, 3.83, 3.4], "O93": [3.87, 8.8, -1.0], "O94": [6.13, 0.36, 4.34], "O95": [10.94, 3.31, 9.65], "O96": [3.18, 7.35, 8.95], "O97": [12.72, 5.99, 11.89], "O98": [12.71, -1.97, 5.85], "O99": [9.77, 9.36, 5.3], "O100": [2.68, 3.53, 2.98], "O101": [6.62, 9.47, 5.81], "O102": [10.7, 2.75, 6.37], "O103": [12.63, 9.85, 2.68], "O104": [10.87, 6.66, 4.17], "O105": [3.19, 0.82, 4.94], "B106": [10.91, 1.42, 6.21]}}, {"charge": "+1", "unpaired_electrons": 0, "carriers": "on or beside the defect", "lowest_of_the_charges_tried_at_fermi_levels": "above 4.55 eV", "correction_included_in_hse06_ev": 0.07, "bonds_of_the_added_B": "O at 1.37, O at 1.41, La at 2.76, La at 2.96 Å", "other_minima": [{"uncorrected_energy_over_this_in_hse06_ev": -0.45, "unpaired_electrons": 0, "carriers": "some trapped elsewhere in the film"}], "unpaired_electrons_tried_in_either_method": [0, 2], "starts": {"HSE06": 2, "r²SCAN": 35}, "largest_force_ev_per_angstrom": 0.018, "relaxed_positions_of_atoms_that_moved_over_0.15_angstrom": {"La1": [11.5, 5.73, 2.1], "La2": [-0.27, 11.2, 6.58], "La3": [1.32, 1.31, 0.37], "La4": [11.92, 8.42, 10.0], "La5": [2.39, 2.16, 6.82], "La6": [9.66, 4.58, 5.11], "La7": [5.36, 8.08, 4.42], "La8": [2.57, 7.4, 11.15], "La10": [5.99, 7.82, 13.3], "La11": [8.66, 6.7, 8.74], "La12": [2.47, 8.42, 6.67], "La13": [7.88, 1.48, 5.2], "La14": [11.47, 1.35, 10.88], "La15": [8.47, 10.29, 7.0], "La16": [6.19, 4.75, 5.86], "La17": [12.17, 4.71, 8.07], "La18": [11.04, 11.27, 4.14], "La19": [7.01, 4.88, 2.21], "La20": [8.83, 8.06, 3.92], "La21": [12.8, 2.59, 4.47], "La23": [9.78, 2.21, 2.12], "La25": [4.57, 1.88, 3.08], "La26": [5.6, 0.8, 9.35], "La27": [4.93, 11.38, 5.99], "La28": [3.9, 5.34, 8.34], "La29": [11.33, 10.49, 0.85], "La30": [2.25, 11.1, 3.61], "La31": [7.43, 11.11, 2.13], "La32": [6.43, 4.76, 10.89], "La33": [4.22, 11.12, 0.08], "La34": [5.42, 8.54, 9.16], "La36": [2.31, 11.23, 9.26], "La38": [1.44, 4.0, 10.65], "La39": [10.26, 4.79, 11.62], "La40": [8.91, 2.72, 8.68], "La41": [11.7, 7.71, 6.11], "La42": [3.04, 5.1, 4.62], "O43": [13.09, 0.82, 9.15], "O46": [5.73, 0.62, 1.4], "O47": [4.1, 3.81, 6.54], "O48": [9.96, 0.65, 6.71], "O49": [3.8, 12.14, 10.94], "O50": [4.23, 9.97, 7.91], "O51": [10.46, 9.88, 8.59], "O52": [6.82, 8.26, 2.56], "O53": [8.25, 3.27, 3.61], "O54": [9.28, 6.19, 1.56], "O56": [3.84, 5.12, 10.83], "O57": [6.65, -0.4, 10.93], "O58": [13.51, 3.85, 6.33], "O59": [6.92, 12.15, 7.15], "O60": [11.8, 0.9, 2.64], "O61": [8.57, 4.69, 9.89], "O62": [4.53, 9.35, 14.37], "O63": [2.85, 0.55, 1.93], "O64": [1.61, 6.97, 4.61], "O66": [13.53, 9.18, 11.7], "O67": [10.18, 5.96, 7.1], "O68": [0.45, 0.53, 4.72], "O69": [2.23, 3.36, 12.7], "O70": [7.72, 8.97, 8.84], "O71": [3.95, 6.61, 2.59], "O72": [4.43, 6.63, 6.06], "O73": [7.94, 3.47, 6.64], "O75": [1.89, 4.05, 8.38], "O77": [9.31, 0.91, 10.16], "O78": [-0.11, 12.24, -1.42], "O79": [3.75, 0.77, 7.99], "O81": [8.64, 0.54, 0.69], "O83": [5.38, 4.06, 3.87], "O84": [7.63, 6.06, 4.56], "O85": [10.95, 3.22, 0.13], "O86": [6.76, 2.62, 10.03], "O87": [0.37, 7.02, 7.31], "O88": [5.2, 3.71, 0.69], "O90": [1.4, 6.65, 0.98], "O91": [3.72, 9.63, 4.95], "O92": [11.2, 3.89, 3.41], "O93": [3.78, 8.78, -1.02], "O94": [6.14, 0.39, 4.22], "O95": [11.12, 3.48, 9.81], "O96": [3.2, 7.42, 8.86], "O97": [12.75, 5.94, 11.93], "O98": [13.1, -2.24, 6.15], "O99": [10.05, 9.44, 5.49], "O100": [2.6, 3.51, 2.93], "O101": [7.03, 9.3, 5.46], "O102": [10.83, 2.88, 6.9], "O104": [10.81, 6.68, 4.17], "O105": [3.39, 0.87, 4.97], "B106": [10.46, 1.83, 6.11]}}], "notes_on_the_results": {"caution": ["This cell began to crystallise in the search, at one charge or more, by the strength of its Bragg reflections. So its levels and bonds needn't be an amorphous film's, and its searched states are given no formation energy."]}}